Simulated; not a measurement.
{"formula": "C6H8Cl2CuN4", "space_group": "P-1", "property": "band gap and magnetic moments under pressure", "method": {"name": "r²SCAN+rVV10, from cells of slightly less and more volume with the shape and atoms relaxed, at 0 K", "program": "dft", "known_error": "In our tests of r²SCAN on nine mostly stiff crystals without moments, the gap's dE/d ln V was on average 1.0 eV from the measured one and its dE/dP 7 meV per GPa, though a soft crystal's error per GPa can be many times that, and those tests say nothing of a magnet's slopes."}, "notes": ["Its molecules, chains or layers are only weakly bound to one another, so the modulus, and any slope per GPa, is rough.", "The remaining notes are on the crystal's structure and ground state.", "r²SCAN binds monovalent Cu in halides too weakly against divalent Cu and the metal, by 0.3 to 0.5 eV for each Cu atom in our tests against measurement. So it makes the real CuCl, CuBr and CuI unstable, and halides with less Cu too stable.", "Without a U, the gap in r²SCAN+rVV10 of a compound with moments on an open d shell can be several times too narrow.", "r²SCAN+rVV10 can choose the wrong magnetic order, or give one to a crystal that really has none."], "caution": "The crystal's structure or ground state is in some doubt; see the notes after the results.", "structure": {"cell": {"a": 3.705, "b": 8.806, "c": 13.63, "alpha": 86.62, "beta": 87.07, "gamma": 78.5}, "sites": [["Cu", "2i", -0.0003, 0.4986, 0.2502], ["C", "2i", 0.0313, 0.1672, 0.2009], ["C", "2i", 0.1098, 0.169, 0.5478], ["C", "2i", 0.1202, 0.0723, 0.1211], ["C", "2i", 0.2374, 0.1666, 0.0463], ["C", "2i", 0.2933, 0.1717, 0.6991], ["C", "2i", 0.31, 0.0766, 0.6197], ["N", "2i", 0.0103, 0.6911, 0.4156], ["N", "2i", 0.0905, 0.3096, 0.1765], ["N", "2i", 0.0964, 0.3123, 0.6767], ["N", "2i", 0.2151, 0.3064, 0.0822], ["H", "2i", 0.0393, 0.148, 0.4748], ["H", "2i", 0.0751, 0.8581, 0.7264], ["H", "2i", 0.1021, 0.9519, 0.1186], ["H", "2i", 0.1862, 0.5982, 0.4453], ["H", "2i", 0.294, 0.4024, 0.0502], ["H", "2i", 0.3335, 0.1465, 0.9715], ["H", "2i", 0.4163, 0.1481, 0.7697], ["H", "2i", 0.4476, 0.957, 0.6155], ["Cl", "2i", 0.3597, 0.6167, 0.1333], ["Cl", "2i", 0.3851, 0.6088, 0.6329]], "relaxed_in": "r²SCAN+rVV10", "starting_structure": "a measured one from the Crystallography Open Database"}, "values": {"gap_slope_with_pressure_meV_per_GPa": -130, "gap_slope_with_log_volume_eV": 2.28, "least_direct_gap_slope_with_log_volume_eV": 1.79, "log_moment_slope_with_log_volume": 0.11, "hydrostatic_bulk_modulus_GPa": 17.5}, "ground_state": {"method": "r²SCAN+rVV10", "program": "dft", "energy_above_hull_meV_per_atom": 262, "band_gap_eV": 1.4, "magnetic_order": "ferromagnetic", "kind_of_order_is_decided_in_this_method": false}, "notes_on_the_results": {"notes": ["With 2% less and more volume (steps of 0.02 in ln V), and the shape and atoms relaxed, in the same magnetic order, the pressure changes by +0.38 and −0.32 GPa, which is a bulk modulus of 17.5 GPa. Each 1% of volume changes a by 0.48%, b by 0.26% and c by 0.26%, and the angles too.", "The r²SCAN+rVV10 gap changes by −45 meV when squeezed and by +46 meV when stretched, so dE/d ln V is 2.28 eV and dE/dP is −130.0 meV per GPa.", "The least direct gap changes by −35 meV when squeezed and by +36 meV when stretched, so its dE/d ln V is 1.79 eV and its dE/dP is −101.8 meV per GPa.", "The integral of the spin density's size, which is 0.05 μB per atom, changes by −0.23% when squeezed and by +0.22% when stretched, so d ln m/d ln V is 0.11. The net moment doesn't change.", "The remaining notes are on the crystal's structure and ground state.", "The magnetic order is undecided, since the lowest states are too close to rank with confidence.", "The gap depends on the order: in r²SCAN+rVV10 and on the same k-points, another state, with opposed spins and no net moment, has a gap that is 0.17 eV wider."]}, "run_times": {"this_property": ["r²SCAN+rVV10 relaxation in a fixed cell, 11 runs (42 atoms, 108 k-points, spin-polarised): from 48 s (1 step) to 3.5 min (7 steps) on 16 vCPUs, summing to 19 min.", "r²SCAN+rVV10 single point with band energies, 3 runs (42 atoms, 108 k-points, bands at 48 k-points, spin-polarised): 32 to 44 s each on 16 vCPUs (AMD EPYC), summing to 2.0 min.", "Together these used 5.6 vCPU-hours."]}}